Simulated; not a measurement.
{"formula": "RbCdF3", "space_group": "Pm-3m", "property": "effective masses", "method": {"name": "r²SCAN without spin–orbit coupling or phonons, as the bare bands' conductivity masses, averaged over each edge's carriers at 300 K", "program": "The DFT code and BoltzTraP2 26.3.1", "known_error": "In our tests against HSE06 with spin–orbit coupling, r²SCAN's mean masses were 8% off for the electrons of 12 semiconductors and 13% off for the holes of nine, which were mostly too light."}, "notes": ["The distance to the next band is the least at one k-point, among the states within 0.1 eV of the edge.", "The remaining notes are on the crystal's structure and ground state.", "The gap of a halide in r²SCAN is typically 25 to 35% too narrow, by our tests."], "structure": {"cell": {"a": 4.415}, "sites": [["Rb", "1a", 0, 0, 0], ["Cd", "1b", 0.5, 0.5, 0.5], ["F", "3c", 0, 0.5, 0.5]], "relaxed_in": "r²SCAN", "starting_structure": "a calculated one from the Materials Project"}, "values": {"electron_mass_mₑ": 0.45, "electron_density_of_states_mass_mₑ": 0.45, "effective_density_of_conduction_states_at_300_K_per_cm3": 7.6e+18, "conduction_bottom_at": "Γ", "distance_to_the_next_conduction_band_eV": 4.72, "hole_mass_mₑ": 1.1, "hole_density_of_states_mass_mₑ": 6.9, "effective_density_of_valence_states_at_300_K_per_cm3": 4.6e+20, "valence_top_at": "R", "distance_to_the_next_valence_band_eV": 0.0}, "ground_state": {"method": "r²SCAN", "program": "dft", "energy_above_hull_meV_per_atom": 0, "magnetic_order": "none"}, "notes_on_the_results": {"notes": ["Two bands meet at the valence top."]}, "run_times": {"this_property": ["r²SCAN single point with band energies, 7 runs (5 atoms, 5×5×5 k-mesh): from 4 s (bands at 1 k-point) to 11 s (bands at 320 k-points) on 4 vCPUs, summing to 48 s.", "BoltzTraP2, band interpolation and Boltzmann transport (5 atoms, 3 bands, 375 irreducible k-points): 18 s on 4 vCPUs (AMD EPYC).", "Together these used 4.4 vCPU-minutes."]}}